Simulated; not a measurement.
{"formula": "NdYbS3", "space_group": "Cmcm", "property": "dielectric response", "method": {"name": "PBEsol+U (U = 5.4 eV on Yb) perturbation theory, at 0 K", "program": "our DFT code", "known_error": "In our tests of PBEsol on magnetic insulators, nearly all with a U, the electronic permittivity was typically 17% above the measured one (17 crystals, whose mean errors ran from 5 to 40%), and the static one typically 15% off, mostly too high, and at worst by about 43% (19, many measured at room temperature)."}, "notes": ["HSE06, or a U, can also open a gap in a crystal that is really a metal, and an insulator's response then doesn't apply to it.", "The remaining notes are on the crystal's structure and ground state.", "Nd is calculated as trivalent, with its 4f electrons held in the core, so their moment and levels are left out. Its PAW file is pslibrary's, regenerated with an added f projector that was set by agreement with VASP.", "r²SCAN binds trivalent Yb too weakly, by about 0.6 eV for each Yb atom beyond its usual error, and divalent YbCl₂ by 0.4, in our tests against measurement. It also puts Yb's filled 4f levels too high, which narrows the gap of a compound of divalent Yb or closes it.", "The ground state's values with spin–orbit coupling are our DFT code's without it, plus the changes that VASP finds in r²SCAN, since our DFT code can't add it with our PAW files that hold 4f electrons in the core.", "r²SCAN can give a metal moments that are too large, or that the real one lacks, and can choose the wrong order."], "caution": "Some of these results are doubtful; see the notes after them.", "structure": {"cell": {"a": 3.894, "b": 12.595, "c": 9.509}, "sites": [["Nd", "4c", 0, 0.2526, 0.25], ["Yb", "4a", 0, 0, 0], ["S", "4c", 0, 0.9128, 0.25], ["S", "8f", 0, 0.3569, 0.5654]], "relaxed_in": "r²SCAN", "starting_structure": "a calculated one from the Materials Project"}, "values": {"static_permittivity": null, "electronic_permittivity": null, "ionic_permittivity": null, "refractive_index": null, "principal_refractive_indices": null, "birefringence": null, "reflectance_below_the_gap": null, "electronic_polarisability_Å3_per_formula_unit": null, "static_permittivity_tensor": null, "electronic_permittivity_tensor": null, "born_charges_e": null, "infrared_active_frequencies_cm-1": null, "permittivity_that_each_adds": null, "other_optical_frequencies_cm-1": null, "highest_polar_longitudinal_frequency_cm-1": null}, "ground_state": {"method": "r²SCAN", "program": "our DFT code", "energy_above_hull_meV_per_atom": 19, "magnetic_order_without_the_4f_moments_of_Nd": "antiferromagnetic"}, "notes_on_the_results": {"notes": ["No permittivity is given. In r²SCAN the gap is under 0.3 eV, so the crystal was relaxed again in PBEsol+U, with a U of 5.4 eV on Yb. These results are for that crystal, and the structure that is given is the one from which it began. The new cell is 2.2% smaller. In PBEsol+U the crystal has no gap, so it screens a steady field completely.", "The crystal has no gap in r²SCAN, and a separate run found one of 1.62 eV in HSE06. That gap is without spin–orbit coupling, which could narrow or close it.", "The remaining notes are on the crystal's structure and ground state.", "With an open 4f shell on Yb, the crystal may really have a gap: in our tests r²SCAN left none in NaYbS₂, to which HSE06 gave 2.2 eV."]}, "run_times": {"this_property": ["Our DFT code, PBEsol+U single point, 2 runs: 69 s (10 atoms, 416 k-points) and 4.3 min (20 atoms, 20 k-points, spin-polarised) on 4 vCPUs (AMD EPYC).", "Our DFT code, PBEsol+U single point (20 atoms, 240 k-points): 39 s on 16 vCPUs (AMD EPYC).", "Our DFT code, PBEsol+U relaxation (20 atoms, 80 k-points, 9 steps): 2.0 min on 16 vCPUs (AMD EPYC).", "Our DFT code, PBEsol+U single point with band energies (10 atoms, 416 k-points, bands at 286 k-points): 34 s on 16 vCPUs (AMD EPYC).", "Together these used 73 vCPU-minutes."]}}